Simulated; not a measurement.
{"formula": "C2H6N8O3Pb", "space_group": "P2_1/c", "property": "band gap under pressure", "method": {"name": "r²SCAN+rVV10, from cells of slightly less and more volume with the shape and atoms relaxed, at 0 K", "program": "dft", "known_error": "In our tests of r²SCAN on nine mostly stiff crystals without moments, the gap's dE/d ln V was on average 1.0 eV from the measured one and its dE/dP 7 meV per GPa, though a soft crystal's error per GPa can be many times that."}, "notes": ["Its molecules, chains or layers are only weakly bound to one another, so the modulus, and any slope per GPa, is rough.", "The slopes leave out spin–orbit coupling, which can change them.", "The remaining notes are on the crystal's structure and ground state.", "The gap in r²SCAN+rVV10 is typically 20 to 30% too narrow, by our tests.", "With spin–orbit coupling a gap in r²SCAN+rVV10 is usually too narrow, so it needn't be nearer the real one than the gap without."], "caution": "The crystal's structure or ground state is in some doubt; see the notes after the results.", "structure": {"cell": {"a": 6.539, "b": 13.658, "c": 10.235, "beta": 115.26}, "sites": [["Pb", "4e", 0.1385, 0.1987, 0.0707], ["C", "4e", 0.244, 0.06, 0.532], ["C", "4e", 0.2543, 0.062, 0.6753], ["O", "4e", 0.2242, 0.5923, 0.592], ["O", "4e", 0.252, 0.718, 0.9887], ["O", "4e", 0.4232, 0.7051, 0.3012], ["N", "4e", 0.2134, 0.1137, 0.3305], ["N", "4e", 0.2175, 0.1424, 0.4558], ["N", "4e", 0.2223, 0.1454, 0.7322], ["N", "4e", 0.2351, 0.0184, 0.3308], ["N", "4e", 0.2349, 0.1205, 0.8607], ["N", "4e", 0.254, 0.5179, 0.9564], ["N", "4e", 0.2723, 0.0264, 0.8806], ["N", "4e", 0.2863, 0.5129, 0.2655], ["H", "4e", 0.2272, 0.5534, 0.6734], ["H", "4e", 0.2578, 0.5475, 0.5287], ["H", "4e", 0.2579, 0.6454, 0.984], ["H", "4e", 0.3344, 0.736, 0.0902], ["H", "4e", 0.3671, 0.7344, 0.3673], ["H", "4e", 0.3662, 0.6366, 0.2856]], "relaxed_in": "r²SCAN+rVV10", "starting_structure": "a measured one from the Crystallography Open Database"}, "values": {"gap_slope_with_pressure_meV_per_GPa": -103, "gap_slope_with_log_volume_eV": 2.67, "least_direct_gap_slope_with_log_volume_eV": 2.88, "hydrostatic_bulk_modulus_GPa": 25.8}, "ground_state": {"method": "r²SCAN+rVV10", "program": "dft", "energy_above_hull_meV_per_atom": 206, "band_gap_eV": 4.24, "band_gap_with_spin_orbit_eV": 4.12, "magnetic_order": "none"}, "notes_on_the_results": {"notes": ["With 2% less and more volume (steps of 0.02 in ln V), and the shape and atoms relaxed, the pressure changes by +0.54 and −0.49 GPa, which is a bulk modulus of 25.8 GPa. Each 1% of volume changes a by 0.58%, b by 0.40% and c by −0.07%, and the angles too.", "The r²SCAN+rVV10 gap changes by −56 meV when squeezed and by +51 meV when stretched, so dE/d ln V is 2.67 eV and dE/dP is −103.3 meV per GPa.", "The least direct gap changes by −59 meV when squeezed and by +56 meV when stretched, so its dE/d ln V is 2.88 eV and its dE/dP is −111.6 meV per GPa.", "The remaining notes are on the crystal's structure and ground state.", "Its volume ends 6% smaller than in the measured structure from which it began. The calculation leaves out thermal and zero-point expansion.", "The ground state's band edges weren't searched for again with spin–orbit coupling, so its gap with that may be too wide."]}, "run_times": {"this_property": ["r²SCAN+rVV10 relaxation in a fixed cell, 9 runs (80 atoms, 48 k-points): from 32 s (1 step) to 3.1 min (9 steps) on 16 vCPUs, summing to 14 min.", "r²SCAN+rVV10 single point with band energies, 3 runs (80 atoms, 12 k-points, bands at 25 k-points): 15 to 21 s each on 16 vCPUs (Intel Xeon), summing to 51 s.", "Together these used 3.9 vCPU-hours."]}}